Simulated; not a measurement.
{"material": "amorphous SiO₂/largely crystalline HfO₂ with an oxide layer of 75% Al and 25% Pb", "family": "dipole layers between amorphous silica and largely crystalline hafnia", "design": {"dopant": "Pb", "codopant": "Al", "share": 75}, "added_cations_1e14_per_cm2": {"Al": 5.44, "Pb": 1.81}, "method": "Learned potentials made this structure. NEP89 quenched the two films, and PET-MAD relaxed them, and then, with every mass set to 25 u, melted the middle of the stack at 5000 K, held it at 3200 K for 4.5 ps, cooled it to 1400 K in 9 ps and then to 100 K, and relaxed it. r²SCAN at 500 eV (PAW, Γ point, dipole correction) then relaxed it for up to 12 steps, towards 0.12 eV/Å. Atoms tagged 0 stayed where the potentials put them, and those tagged 2 moved as one body. The undoped stacks' and crystalline oxides' values were calculated beforehand in the DFT code, with the same PAW files. A threshold shift is the vacuum step of a blank, which is the same stack with a layer of HfO₂, less this stack's.", "check_against_measurements": "This method missed its check: for six elements, differences between mean shifts were 0.32 V off, where 0.25 was allowed and predicting no change gives 0.44. That supports a large change's direction, and not its size. The other quantities are unchecked. Measured with Al alone, in other stacks: +40 mV for each 10¹⁴/cm² (Suarez-Segovia et al., IEEE Electron Device Letters), and +0.12 V for 0.56 nm of its oxide (Zheng et al., IEEE Transactions on Electron Devices, 2022). No measured shift was compared for Pb.", "limits": "There is no silicon channel, gate metal or fixed charge, and the layer was put at the interface by hand. The potentials have no explicit long-range electrostatics. PET-MAD's energies favour large dipoles more than r²SCAN's do, so it probably exaggerates differences between layers. The slab's free faces can set its gap. The melt's height is fixed by an assumed volume for each oxide, which the added thickness mostly repeats.", "note": "This is one small glass. Its step scatters from glass to glass by 0.6 to 1.2 V, depending on the layer, so only the mean of many is a prediction. A state's shares are as the DFT code divides it among the atoms, and another division would give other shares.", "zero_of_the_shifts": "The blank only adds HfO₂ to HfO₂, which should shift nothing, yet its vacuum step lies 0.26 ± 0.05 V from that of the stack with no layer, for an unknown cause. So the zero of these shifts is unsure by about that much, and those from the blank were mostly more negative than the measured ones. This layer's mean shift is negative from the blank and positive from the stack with no layer, so the calculation doesn't show which way it moves a threshold.", "threshold_shift_of_all_cells_V": {"mean": -0.208, "standard_error": 0.081, "cells": 128, "mean_from_the_stack_with_no_layer": 0.057}, "r2SCAN": {"vacuum_step_hafnia_less_silica_eV": -1.828, "slab_gap_eV": 4.342, "highest_filled_state_shares": {"O": 0.88, "Si": 0.0, "Hf": 0.03, "Pb": 0.08, "Al": 0.01}, "lowest_empty_state_shares": {"O": 0.42, "Si": 0.0, "Hf": 0.45, "Pb": 0.13, "Al": 0.0}, "threshold_shift_V": 1.06, "largest_force_left_eV_per_angstrom": 0.082, "dopants": {"Al": {"effective_coordination_number": 4.37, "oxygen_bond_angstrom": 1.801, "share_of_its_oxygens_on_Si": 0.24, "share_of_its_oxygens_on_Hf": 0.71}, "Pb": {"effective_coordination_number": 3.86, "oxygen_bond_angstrom": 2.39, "share_of_its_oxygens_on_Si": 0.11, "share_of_its_oxygens_on_Hf": 0.89}}, "Si_O_Si_bridges": 44, "oxygens_on_one_Si": 8, "O_O_bonds": 0}, "structure_from_the_learned_potentials": {"cell_angstrom": [10.5, 10.5, 29.0], "elements": "O Si Si O O Si Si O O Si O O O O O O Si Si O O O O O Si O O O O O Si O O Si Si Si O O O O O Si O Si O O Si O Si O O O O O O Si Si Si O Si O Si O O O O O Si Si Si O O O O O Hf O O O O O Hf O Hf O Hf O O O O Hf O O O O O Hf O Hf Hf O Hf O O Hf Hf O O O O Hf O O Hf O O Hf Hf O Hf Hf O Hf Hf O O O Hf O O O O Hf O Hf O O Hf Hf O O O O O O Pb Pb O O Al O O Al O Al Al Al O O O O Al O O", "tags": "1000100101101101111100110000111110100111001011001001100111001011001001112222122121212212112222211222212112121122122112121111112121122112221111111111111111111111111", "positions_angstrom": [[0.46, 2.969, 10.728], [0.858, 0.258, 6.722], [0.683, 7.931, 6.374], [0.767, 7.976, 8.004], [6.598, 3.141, 13.114], [5.648, 7.048, 6.629], [1.409, 3.101, 6.787], [2.704, 6.323, 13.451], [6.904, 7.275, 5.577], [2.85, 1.454, 12.389], [0.11, 9.13, 12.654], [8.52, 2.298, 8.25], [4.034, 2.157, 13.246], [4.195, 10.373, 10.004], [2.857, 6.079, 8.094], [2.92, 10.339, 12.347], [1.552, 5.799, 12.496], [5.246, 2.912, 14.115], [9.187, 7.475, 11.324], [2.086, 8.875, 10.18], [10.346, 3.455, 6.529], [1.143, 9.414, 5.84], [1.328, 1.721, 13.009], [9.567, 9.07, 11.376], [4.306, 6.373, 5.973], [8.108, 4.556, 7.028], [7.948, 8.412, 7.661], [8.141, 2.042, 5.777], [8.38, 10.04, 11.757], [7.48, 2.515, 9.512], [8.153, 5.044, 11.908], [1.769, 6.215, 10.889], [5.132, 6.969, 11.602], [8.178, 8.204, 6.04], [5.738, 0.183, 10.396], [1.36, 10.481, 8.245], [1.685, 6.778, 5.846], [2.76, 1.892, 10.823], [6.543, 9.458, 9.672], [0.152, 6.241, 13.176], [8.206, 0.493, 6.33], [6.148, 6.028, 7.777], [7.972, 3.477, 12.31], [6.993, 0.261, 7.425], [1.455, 4.189, 12.694], [3.332, 9.464, 11.033], [1.627, 2.932, 8.374], [8.802, 3.104, 6.853], [10.08, 9.499, 9.92], [5.395, 8.51, 7.358], [6.852, 3.969, 9.279], [8.151, 2.565, 10.983], [4.365, 6.204, 10.383], [9.749, 0.4, 6.844], [2.838, 5.842, 6.5], [1.92, 2.965, 9.95], [8.078, 6.367, 10.929], [6.65, 7.088, 11.059], [6.639, 9.308, 8.093], [1.596, 1.596, 6.154], [0.482, 2.962, 12.366], [2.412, 4.269, 6.214], [4.321, 8.364, 11.664], [6.231, 1.52, 9.653], [9.667, 7.594, 5.851], [8.064, 9.692, 5.335], [2.936, 5.776, 9.766], [0.899, 9.18, 9.095], [7.376, 5.182, 8.345], [8.346, 5.996, 9.363], [9.458, 2.94, 13.07], [2.932, 4.197, 9.993], [4.572, 6.599, 21.853], [4.242, 8.349, 23.664], [3.093, 10.099, 23.238], [7.051, 4.849, 23.618], [8.461, 5.092, 19.854], [9.495, 8.352, 23.661], [7.093, 10.103, 21.658], [0.615, 1.33, 19.986], [0.43, 1.35, 22.132], [0.135, 6.282, 18.21], [5.686, 4.849, 22.14], [0.576, 8.384, 19.915], [3.096, 3.099, 23.236], [1.798, 4.855, 23.614], [0.943, 2.819, 17.947], [7.099, 6.593, 21.657], [8.999, 3.549, 18.057], [7.311, 10.302, 19.432], [4.569, 3.099, 21.845], [4.568, 10.102, 21.854], [9.82, 6.603, 21.848], [1.797, 1.35, 23.604], [9.494, 4.855, 23.665], [2.012, 2.831, 19.527], [6.344, 8.501, 19.948], [8.349, 6.6, 23.241], [5.684, 1.352, 22.143], [9.492, 1.345, 23.66], [8.348, 3.1, 23.246], [8.308, 7.404, 18.126], [1.844, 3.103, 21.652], [3.878, 7.744, 17.668], [7.06, 6.681, 19.452], [7.1, 3.1, 21.66], [1.894, 7.913, 17.694], [9.82, 3.104, 21.856], [0.866, 10.292, 17.81], [9.955, 1.398, 18.042], [9.814, 10.1, 21.843], [7.053, 8.349, 23.61], [7.435, 3.326, 19.633], [1.844, 10.097, 21.651], [1.848, 6.599, 21.652], [4.625, 1.249, 18.378], [10.159, 8.3, 17.853], [4.238, 1.354, 23.664], [7.132, 9.939, 13.285], [3.096, 6.598, 23.239], [5.829, 4.804, 20.031], [9.922, 7.839, 13.944], [1.786, 6.63, 19.48], [0.833, 4.684, 19.992], [3.868, 3.17, 18.488], [6.359, 3.671, 17.855], [0.435, 4.854, 22.137], [5.604, 6.448, 18.065], [1.801, 8.352, 23.608], [8.376, 3.754, 15.263], [3.294, 5.739, 18.53], [8.347, 10.099, 23.24], [7.05, 1.354, 23.619], [2.145, 9.815, 19.403], [4.253, 7.07, 15.772], [4.24, 4.845, 23.659], [0.434, 8.353, 22.133], [5.682, 8.351, 22.14], [8.11, 1.62, 16.728], [6.268, 0.198, 17.708], [5.882, 1.415, 19.948], [3.731, 9.91, 17.873], [8.973, 9.915, 18.41], [5.849, 0.214, 11.996], [6.686, 7.38, 15.626], [1.416, 10.382, 15.568], [5.66, 1.946, 15.392], [6.292, 9.578, 15.206], [4.145, 5.97, 14.325], [3.151, 1.077, 19.72], [8.421, 1.571, 19.578], [4.838, 4.743, 18.489], [5.33, 6.47, 13.122], [9.053, 2.142, 14.943], [9.929, 4.837, 18.841], [7.723, 3.361, 16.775], [7.969, 0.85, 14.359], [10.275, 8.477, 15.813], [4.674, 4.315, 14.664], [3.269, 8.14, 19.757], [6.788, 0.637, 15.948], [7.997, 8.102, 13.763], [10.417, 1.424, 15.821]]}, "structure_after_r2SCAN": {"cell_angstrom": [10.5, 10.5, 29.0], "elements": "O Si Si O O Si Si O O Si O O O O O O Si Si O O O O O Si O O O O O Si O O Si Si Si O O O O O Si O Si O O Si O Si O O O O O O Si Si Si O Si O Si O O O O O Si Si Si O O O O O Hf O O O O O Hf O Hf O Hf O O O O Hf O O O O O Hf O Hf Hf O Hf O O Hf Hf O O O O Hf O O Hf O O Hf Hf O Hf Hf O Hf Hf O O O Hf O O O O Hf O Hf O O Hf Hf O O O O O O Pb Pb O O Al O O Al O Al Al Al O O O O Al O O", "tags": "1000100101101101111100110000111110100111001011001001100111001011001001112222122121212212112222211222212112121122122112121111112121122112221111111111111111111111111", "positions_angstrom": [[0.452, 3.048, 10.672], [0.858, 0.258, 6.722], [0.683, 7.931, 6.374], [0.767, 7.976, 8.004], [6.444, 3.259, 12.972], [5.648, 7.048, 6.629], [1.409, 3.101, 6.787], [2.714, 6.432, 13.195], [6.904, 7.275, 5.577], [2.802, 1.487, 12.316], [0.044, 9.305, 12.474], [8.52, 2.298, 8.25], [3.926, 2.261, 13.172], [4.112, 10.394, 9.906], [2.857, 6.079, 8.094], [2.903, 10.376, 12.31], [1.489, 5.86, 12.379], [5.12, 3.064, 13.996], [9.136, 7.571, 11.258], [2.033, 8.868, 10.221], [10.346, 3.455, 6.529], [1.143, 9.414, 5.84], [1.279, 1.769, 12.914], [9.468, 9.184, 11.234], [4.306, 6.373, 5.973], [8.108, 4.556, 7.028], [7.948, 8.412, 7.661], [8.141, 2.042, 5.777], [8.275, 10.155, 11.584], [7.454, 2.51, 9.485], [8.136, 5.114, 11.848], [1.647, 6.193, 10.755], [5.133, 7.033, 11.504], [8.178, 8.204, 6.04], [5.644, 0.244, 10.3], [1.36, 10.481, 8.245], [1.685, 6.778, 5.846], [2.73, 1.881, 10.753], [6.475, 9.493, 9.659], [0.139, 6.366, 13.094], [8.206, 0.493, 6.33], [6.148, 6.028, 7.777], [7.885, 3.561, 12.254], [6.993, 0.261, 7.425], [1.382, 4.262, 12.686], [3.31, 9.497, 10.992], [1.627, 2.932, 8.374], [8.802, 3.104, 6.853], [10.017, 9.55, 9.787], [5.395, 8.51, 7.358], [6.852, 3.969, 9.279], [8.069, 2.575, 10.976], [4.291, 6.273, 10.354], [9.749, 0.4, 6.844], [2.838, 5.842, 6.5], [1.921, 2.999, 9.925], [8.07, 6.418, 10.853], [6.626, 7.106, 10.895], [6.639, 9.308, 8.093], [1.596, 1.596, 6.154], [0.443, 3.031, 12.297], [2.412, 4.269, 6.214], [4.364, 8.449, 11.604], [6.166, 1.558, 9.55], [9.667, 7.594, 5.851], [8.064, 9.692, 5.335], [2.897, 5.779, 9.732], [0.899, 9.18, 9.095], [7.376, 5.182, 8.345], [8.388, 5.997, 9.316], [9.414, 2.988, 12.944], [2.962, 4.205, 10.006], [4.528, 7.056, 21.438], [4.198, 8.805, 23.248], [3.05, 10.556, 22.822], [7.007, 5.306, 23.202], [8.415, 5.515, 19.446], [9.451, 8.808, 23.246], [7.05, 10.559, 21.243], [0.6, 1.787, 19.584], [0.386, 1.806, 21.716], [0.067, 6.713, 17.811], [5.643, 5.305, 21.724], [0.536, 8.822, 19.524], [3.053, 3.555, 22.82], [1.755, 5.311, 23.198], [0.896, 3.26, 17.544], [7.056, 7.05, 21.241], [8.944, 3.974, 17.636], [7.271, 10.746, 19.091], [4.526, 3.556, 21.429], [4.524, 10.558, 21.438], [9.777, 7.059, 21.433], [1.754, 1.806, 23.188], [9.45, 5.311, 23.249], [1.991, 3.297, 19.096], [6.304, 8.927, 19.568], [8.306, 7.056, 22.826], [5.641, 1.808, 21.727], [9.448, 1.802, 23.244], [8.304, 3.557, 22.831], [8.239, 7.825, 17.711], [1.8, 3.56, 21.236], [3.839, 8.207, 17.291], [7.02, 7.113, 19.066], [7.056, 3.556, 21.244], [1.862, 8.315, 17.302], [9.776, 3.56, 21.44], [0.815, 10.676, 17.482], [9.932, 1.798, 17.695], [9.77, 10.556, 21.428], [7.009, 8.806, 23.194], [7.378, 3.746, 19.228], [1.8, 10.553, 21.235], [1.805, 7.055, 21.236], [4.588, 1.693, 17.885], [10.104, 8.729, 17.516], [4.195, 1.81, 23.248], [7.047, 10.071, 13.128], [3.052, 7.055, 22.824], [5.777, 5.235, 19.621], [9.888, 8.008, 13.75], [1.739, 7.057, 19.067], [0.775, 5.126, 19.577], [3.829, 3.618, 18.045], [6.307, 4.126, 17.441], [0.391, 5.31, 21.721], [5.556, 6.893, 17.7], [1.757, 8.808, 23.193], [8.253, 4.0, 14.842], [3.255, 6.149, 18.19], [8.304, 10.555, 22.824], [7.007, 1.81, 23.203], [2.126, 10.269, 19.022], [4.176, 7.321, 15.486], [4.197, 5.302, 23.243], [0.39, 8.809, 21.718], [5.639, 8.807, 21.724], [8.023, 1.981, 16.422], [6.207, 0.504, 17.412], [5.835, 1.89, 19.514], [3.654, 10.354, 17.421], [8.916, 10.335, 18.062], [5.723, 0.345, 11.899], [6.645, 7.473, 15.386], [1.42, 10.692, 15.243], [5.488, 2.115, 15.311], [6.256, 9.728, 15.048], [4.097, 6.121, 14.152], [3.131, 1.54, 19.253], [8.391, 2.014, 19.217], [4.792, 5.177, 18.077], [5.372, 6.541, 13.017], [8.952, 2.345, 14.7], [9.872, 5.26, 18.427], [7.658, 3.732, 16.395], [7.84, 1.047, 14.149], [10.27, 8.861, 15.498], [4.555, 4.464, 14.55], [3.236, 8.587, 19.355], [6.738, 0.849, 15.713], [7.97, 8.27, 13.592], [10.344, 1.697, 15.544]]}, "run_times": ["melt and quench of 2 cells with the learned potential PET-MAD, 64 runs (163 atoms): 2,264 to 5,360 s each on 4 vCPUs (AMD EPYC, Intel Xeon).", "r²SCAN relaxation, 128 runs (163 atoms): 98 to 851 s each on 16 vCPUs (AMD EPYC, Intel Xeon).", "HSE06 single point, 4 runs (163 atoms): 408 to 839 s each on 16 vCPUs (AMD EPYC, Intel Xeon)."]}